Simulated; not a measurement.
{"formula": "CsKTcF6", "space_group": "P-31c", "property": "a calculation that gave no result", "of": {"calculation": "magnetocrystalline anisotropy", "settings": {"functional": "r2SCAN", "self-consistent": false}}, "method": {"name": "magnetocrystalline anisotropy, for the crystal as relaxed in r²SCAN", "program": "dft"}, "notes": ["The remaining notes are on the crystal's structure and ground state.", "r²SCAN can choose the wrong magnetic order, or give one to a crystal that really has none."], "caution": "The crystal's structure or ground state is in some doubt; see the notes after the results.", "structure": {"cell": {"a": 6.364, "c": 11.454}, "sites": [["Cs", "2b", 0, 0, 0], ["K", "2c", "1/3", "2/3", 0.25], ["Tc", "2d", "2/3", "1/3", 0.25], ["F", "12i", 0.0792, 0.4168, 0.6539]], "relaxed_in": "r²SCAN", "starting_structure": "a calculated one from the Alexandria database"}, "ground_state": {"method": "r²SCAN", "program": "dft", "energy_above_hull_meV_per_atom": 42, "magnetic_order": "ferromagnetic", "kind_of_order_is_decided_in_this_method": false}, "notes_on_the_results": {"notes": ["The anisotropy is not settled, since the spins' response to spin–orbit coupling could not be solved in second variation. Self-consistent runs, which don't need that response, weren't made.", "The remaining notes are on the crystal's structure and ground state.", "The magnetic order is undecided, since the lowest states are too close to rank with confidence.", "Without a U, the gap in r²SCAN of a compound with moments on an open d shell can be several times too narrow."]}, "run_times": {"this_calculation": ["r²SCAN single point with force-theorem magnetic anisotropy, stopped by an error (18 atoms, 32 k-points, spin-polarised): 26 s on 16 vCPUs (Intel Xeon).", "r²SCAN single point (18 atoms, 32 k-points, spin-polarised): 34 s on 4 vCPUs (Intel Xeon).", "pymatgen, Ewald sums of magnetic dipoles: 2 s on 4 vCPUs (Intel Xeon).", "Together these used 9.3 vCPU-minutes."]}}